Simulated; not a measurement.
{"formula": "MnPa2S6", "space_group": "Pnnm", "property": "Bader charges", "method": {"name": "r²SCAN+rVV10, with Bader's analysis of the density", "program": "our DFT code", "known_error": "In our tests on over 100 crystals, our DFT code's and VASP's mean charges of an element differed by 0.01 e in the median, and by about 0.3 e at most, in perchlorates, where our DFT code's match a calculation with all the electrons."}, "notes": ["Sites are numbered by element in the order of the structure's list, and are given only where an element's atoms differ by 0.05 e or more.", "A Bader charge is not an oxidation state: in a salt it's usually smaller, and in an alloy it also counts how the atoms share the space.", "Our own script averages the atoms' charges, and gives any maximum of the density on a bond between two like atoms of a non-metal or metalloid to those atoms.", "The values leave out spin–orbit coupling.", "The remaining notes are on the crystal's structure and ground state.", "Few compounds of Pa have been made, so a missing competing phase is likelier than usual.", "Without a U, the gap in r²SCAN+rVV10 of a compound with moments on an open d shell can be several times too narrow.", "With spin–orbit coupling a gap in r²SCAN+rVV10 is usually too narrow, so it needn't be nearer the real one than the gap without.", "r²SCAN+rVV10 can choose the wrong magnetic order, or give one to a crystal that really has none."], "values": {"mean_charges_e": {"Mn": 1.3, "Pa": 2.37, "S": -1.01}, "charges_of_unlike_sites_e": {"S1": -0.97, "S2": -1.02}, "mean_basin_volumes_Å3": {"Mn": 11.2, "Pa": 18.8, "S": 28.8}}, "structure": {"cell": {"a": 6.104, "b": 6.395, "c": 11.353}, "sites": [["Mn", "2a", 0, 0, 0], ["Pa", "4f", 0, 0.5, 0.1774], ["S", "4g", 0.2226, 0.3339, 0], ["S", "8h", 0.2478, 0.8361, 0.1582]], "relaxed_in": "r²SCAN+rVV10", "starting_structure": "a calculated one from the Alexandria database"}, "ground_state": {"method": "r²SCAN+rVV10", "program": "our DFT code", "energy_above_hull_meV_per_atom": 71, "magnetic_order": "antiferromagnetic"}, "run_times": {"this_property": ["Our DFT code, r²SCAN+rVV10 single point with Bader charges (18 atoms, 90 k-points, spin-polarised): 2.0 min on 16 vCPUs (Intel Xeon)."]}}